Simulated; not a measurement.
{"title": "SnH₃* + H* → SnH₂* + H₂(g), at two bonded surface atoms (Si–SnH₃ and Si–H) on otherwise H-covered Si(110)", "sort": "elimination from an adsorbed fragment", "process": "epitaxy on Si from the vapour, or its doping, pretreatment or contamination", "equation": "SnH₃* + H* → SnH₂* + H₂(g)", "surface": "H-covered Si(110): unreconstructed. Each dangling bond bears H, except at the reacting site. The site is two bonded surface atoms (Si and Si), of which the first bears SnH₃ and the second H. In the equation, * marks a group on the surface.", "series": [{"series": "elimination from an adsorbed fragment, as the reaction changes (crystal: Si; face: (110); cover of the other sites: H; site: two bonded surface atoms)", "what_changes": "the reaction", "here": "SnH₃* + H* → SnH₂* + H₂(g), at two bonded surface atoms (Si–SnH₃ and Si–H)"}, {"series": "elimination from an adsorbed fragment, as the face changes (reaction: SnH₃* + H* → SnH₂* + H₂(g); crystal: Si; cover of the other sites: H)", "what_changes": "the face", "here": "(110), at two bonded surface atoms (Si–SnH₃ and Si–H)"}, {"series": "elimination from an adsorbed fragment, as the crystal changes (reaction: SnH₃* + H* → SnH₂* + H₂(g); face: (110); cover of the other sites: H; site: two bonded surface atoms)", "what_changes": "the crystal", "here": "Si, at two bonded surface atoms (Si–SnH₃ and Si–H)"}, {"series": "elimination from an adsorbed fragment, as the site's atoms change (reaction: SnH₃* + H* → SnH₂* + H₂(g); crystal: Si; face: (110); cover of the other sites: H; site: two bonded surface atoms)", "what_changes": "the site's atoms", "here": "at two bonded surface atoms (Si–SnH₃ and Si–H)"}], "method": {"slab": "The slab has 5 atomic layers, and was built at the bulk's r²SCAN+rVV10 lattice constants. Its lowest layer is held, as is the underside's ending of H. The top's reconstruction and cover were chosen, and weren't tested against others. For this record DFT relaxed all but the 24 held atoms of the slab's 87 (SnSi₆₀H₂₆), in a periodic cell of 11.53 by 10.87 Å at 90° (1.25 nm²) that is 25 Å high. Any DFT that went into making the slab beforehand, as for its lattice constants, was done in our DFT code, another plane-wave PAW code.", "dft": "Plane-wave PAW DFT in VASP 6.6.1, with a cutoff of 500 eV, a 2×2 mesh of k-points shifted from Γ by 0.5 and 0.5 of a step, Gaussian smearing of 0.02 eV and a dipole correction. Each gas is one molecule in a box, at the same cutoff. The PAW datasets are VASP's H_GW, Si and Sn_d, whose projectors are applied in real space on slabs. Structures were converged on r²SCAN+rVV10's own forces, to 0.03 eV/Å unless a doubt says otherwise, by our optimiser, in which a learned potential only chooses the next point. Each energy is then a single point from a fresh start, with its total moment held at a whole number. Where a closed shell on a slab had orbitals that polarise easily, or a narrow gap, a start with opposed moments was tried too, and a triplet if that won, if the gap was narrow or, in r²SCAN+rVV10, if one atom had filled and empty levels close together. A molecule with a small gap was tried at other total moments. Other methods began from r²SCAN+rVV10's moments, and on a slab kept an open shell's total. The lowest state is given, and that search can miss a lower one. The values in HSE06-D3(BJ), rev-vdW-DF2 and RPBE are such single points on r²SCAN+rVV10's structures, and not those methods' own minima or saddles. RPBE has no dispersion term, so can put a state that dispersion binds, as it does a large adsorbed molecule, far too high. Short launches in RPBE start each run, seed its spins, and print the charges of r²SCAN+rVV10's orbitals, which they then hold still. Their energies and forces, of which VASP can warn, aren't used.", "search": "Paths were searched with the potential PET-MAD (PET-MAD-S 1.6, learned from r²SCAN without spin), with D3(BJ) added. From 6 choices of reacting atoms it relaxed 95 poses with the bonds half made, tried to climb from 3 of them to saddles, and drove the bonds from 10 other starts, and found 6 paths, repeats included. The choices were of these sorts: the group's H leaves with the other site's H; the group's H leaves with the other site's H, and its Sn atom bonds to that site. 2 of the lowest paths were then tried in DFT. The record gives one that runs downhill from the gas if there is one, and otherwise the lowest, preferring those without side reactions. Each saddle has a negative curvature in DFT, and was followed down on both sides. A lower path, or another reaction altogether, may exist.", "clusters": "A value “on a cluster” is the slab's in HSE06-D3(BJ), plus the named method's less HSE06-D3(BJ)'s on H16Si5Sn, which is cut from each structure around the reacting atoms, with H on its 10 cut bonds. A gas is its own cluster. Those runs are PySCF's, all-electron and scalar-relativistic (X2C), with density fitting and no counterpoise correction. The functionals are in x2c-TZVPPall with added diffuse functions, and the VV10 and rVV10 terms are evaluated on densities that were converged without them. CCSD(T) is on restricted Hartree–Fock orbitals in x2c-TZVPPall, with a frozen core, and without the empty natural orbitals that MP2 and HSE06 hardly fill. MP2 adds those orbitals and the step to x2c-QZVPPall with diffuse functions, without extrapolating. Whatever the cluster leaves out, such as most of a molecule's binding by dispersion, stays the hybrid's. As a test of the cut, the change from r²SCAN+rVV10 to HSE06-D3(BJ) in the barrier differs by 0.08 eV between cluster and slab, or 4% of that value. In six other cases, ωB97M-V's values on a cluster lay a mean 0.07 eV (6%) from its values on the whole slab in our DFT code, mostly binding more, and 0.19 eV (25%) for one adsorption.", "zero_point_terms": "They are harmonic, from the vibrations of 10 atoms at and around the reacting bonds, with all the others held. Each is for r²SCAN+rVV10's own states, and needn't suit a method whose value is between others. DFT's are from central differences of 0.03 Å, which soften the turning of an X–H, so that a free H₂'s or HF's reads up to about 200i cm⁻¹. "}, "known_errors": ["This sort of step hasn't been checked against measurements. Where 17 of our saddles' energies from the gas were set against experiments, mostly for small molecules on silicon and metals, r²SCAN+rVV10 was off by 0.38 eV on average (70% of their mean size), and too low in 16. On the same structures the error was 0.30 eV (55%) in rev-vdW-DF2, 0.28 eV (51%) in RPBE. These checks, and any counts of repeated searches, are from calculations in our DFT code, another code. On our DFT code's structures for 81 cases, VASP's barriers and energies differed from that code's by a mean 0.016 eV in r²SCAN+rVV10 (1.4% of their mean size), by 0.009 eV or less in HSE06-D3(BJ) and RPBE (under 1%), and by 0.031 eV in rev-vdW-DF2 (3%). In the 38 quickest of 64 cases that were repeated whole, r²SCAN+rVV10's values differed by a median 0.013 eV (1%). But three of those searches ended with another path or site, and had values up to fourfold, or 1.5 eV, apart.", "In 94 random steps of this kind, a second search with two to four times the tries found a path more than 0.1 eV lower, or one with no barrier, in 6, where barriers averaged 1.0 eV. Six slower ones hadn't ended, and neither search can find a mechanism that wasn't among its routes.", "In our DFT code, a finer k-mesh moved barriers and reaction energies by under 0.01 eV on average (under 1%), and by 0.17 eV at most.", "Energies are electronic ones, extrapolated to no smearing, with no zero-point, thermal or entropy terms and no spin–orbit coupling. They hold for this slab and coverage, and the slab's size wasn't varied for this case."], "doubts": ["Some of these results are doubtful; see the notes after them."], "reacting_bonds": {"site_and_mechanism": "the group's H leaves with the other site's H", "bonds_to_form": ["H85–H83"], "bonds_to_break": ["Sn84–H85", "Si2–H83"]}, "outcome": "One saddle was found on the path. The path's largest rise is from the surface before the step to the products apart.", "values": [{"quantity": "barrier", "definition": "The energy of the saddle less that of the surface before the step.", "eV": {"r²SCAN+rVV10": 1.94, "CCSD(T) on a cluster": 2.21, "HSE06-D3(BJ)": 1.91, "rev-vdW-DF2": 1.68, "RPBE": 1.78, "ωB97M-V on a cluster": 2.19}, "agreement": "The slab's 3 methods with dispersion span 0.26 eV, or 13% of r²SCAN+rVV10's value.", "zero_point_term_to_add_eV": {"r²SCAN+rVV10": -0.07}}, {"quantity": "reverse barrier", "definition": "The energy of the saddle less that of the path's end.", "eV": {"r²SCAN+rVV10": 0.07, "CCSD(T) on a cluster": 0.2, "HSE06-D3(BJ)": 0.06, "rev-vdW-DF2": 0.08, "RPBE": 0.11, "ωB97M-V on a cluster": 0.24}, "agreement": "The slab's 3 methods with dispersion span 0.02 eV.", "zero_point_term_to_add_eV": {"r²SCAN+rVV10": 0.0}}, {"quantity": "largest rise", "definition": "Each method's own largest rise from one state to a later one, between the reactants and the products, among the states that it calculated. In r²SCAN+rVV10 it's from the surface before the step to the products apart.", "eV": {"r²SCAN+rVV10": 1.98, "CCSD(T) on a cluster": 2.21, "HSE06-D3(BJ)": 1.99, "rev-vdW-DF2": 1.7, "RPBE": 1.78, "ωB97M-V on a cluster": 2.19}, "agreement": "The slab's 3 methods with dispersion span 0.29 eV, or 15% of r²SCAN+rVV10's value.", "zero_point_term_to_add_eV": {"r²SCAN+rVV10": -0.14}}, {"quantity": "reaction energy", "definition": "The energy of the products apart less that of the surface before the step. It's negative where the step releases energy. The surface after was relaxed from this path's end, and may not be in its lowest form.", "eV": {"r²SCAN+rVV10": 1.98, "CCSD(T) on a cluster": 2.1, "HSE06-D3(BJ)": 1.99, "rev-vdW-DF2": 1.7, "RPBE": 1.66, "ωB97M-V on a cluster": 2.07}, "agreement": "The slab's 3 methods with dispersion agree on the sign, and span 0.29 eV, or 15% of r²SCAN+rVV10's value. RPBE, without dispersion, has the same sign as r²SCAN+rVV10.", "zero_point_term_to_add_eV": {"r²SCAN+rVV10": -0.14}}, {"quantity": "reaction energy to the lowest product found", "definition": "The same equation's energy, to the lowest product of a separate search over sites and conformers, which a learned potential proposed and DFT relaxed. No path to that product was calculated. This case's series take this value. Its route or site, before it relaxed: the group's H leaves with the other site's H, and its Sn atom bonds to that site. In it Si2 is bonded to Si14, Si5, Si4 and Sn84; Sn84 is bonded to H86, H85, Si2 and Si5.", "eV": {"r²SCAN+rVV10": 1.33, "HSE06-D3(BJ)": 1.4, "rev-vdW-DF2": 1.22, "RPBE": 1.06}, "agreement": "The slab's 3 methods with dispersion agree on the sign, and span 0.18 eV, or 14% of r²SCAN+rVV10's value. RPBE, without dispersion, has the same sign as r²SCAN+rVV10."}, {"quantity": "reaction energy before anything leaves", "definition": "The energy of the path's end less that of the surface before the step.", "eV": {"r²SCAN+rVV10": 1.87, "CCSD(T) on a cluster": 2.01, "HSE06-D3(BJ)": 1.85, "rev-vdW-DF2": 1.6, "RPBE": 1.67, "ωB97M-V on a cluster": 1.95}, "agreement": "The slab's 3 methods with dispersion agree on the sign, and span 0.27 eV, or 14% of r²SCAN+rVV10's value. RPBE, without dispersion, has the same sign as r²SCAN+rVV10.", "zero_point_term_to_add_eV": {"r²SCAN+rVV10": -0.07}}, {"quantity": "desorption energy of what leaves", "definition": "The energy of the products apart less that of the path's end. It includes the surface's relaxation afterwards, and no barrier to it was searched for.", "eV": {"r²SCAN+rVV10": 0.11, "CCSD(T) on a cluster": 0.09, "HSE06-D3(BJ)": 0.14, "rev-vdW-DF2": 0.1, "RPBE": -0.01, "ωB97M-V on a cluster": 0.12}, "agreement": "The slab's 3 methods with dispersion agree on the sign, and span 0.04 eV, or 36% of r²SCAN+rVV10's value.", "zero_point_term_to_add_eV": {"r²SCAN+rVV10": -0.07}}], "rate_constants": {"about": "log₁₀ of rates in s⁻¹ over one saddle at one site, by harmonic transition-state theory. Each takes its method's energies, and r²SCAN+rVV10's quantum vibrations of the atoms that the zero-point terms cover, with those under 50 cm⁻¹ raised to that. The spread is that of the methods with dispersion. It isn't the whole error, since tunnelling, other paths, anharmonic motion and the other atoms' entropy are left out. None is given where a barrier is too low for the theory, or from a molecule that the method binds by under 3kT. They haven't been checked against measurements, and aren't rates of growth or etching.", "tables": [{"of": "From the surface before the step over the saddle.", "rates": [{"celsius": 400, "log10_per_second": {"r²SCAN+rVV10": -1.1, "CCSD(T) on a cluster": -3.1, "HSE06-D3(BJ)": -0.9, "rev-vdW-DF2": 0.8, "RPBE": 0.1, "ωB97M-V on a cluster": -3.0}, "spread_in_decades": 3.9}, {"celsius": 600, "log10_per_second": {"r²SCAN+rVV10": 2.2, "CCSD(T) on a cluster": 0.7, "HSE06-D3(BJ)": 2.4, "rev-vdW-DF2": 3.7, "RPBE": 3.2, "ωB97M-V on a cluster": 0.8}, "spread_in_decades": 3.0}, {"celsius": 800, "log10_per_second": {"r²SCAN+rVV10": 4.3, "CCSD(T) on a cluster": 3.0, "HSE06-D3(BJ)": 4.5, "rev-vdW-DF2": 5.5, "RPBE": 5.1, "ωB97M-V on a cluster": 3.1}, "spread_in_decades": 2.5}, {"celsius": 1000, "log10_per_second": {"r²SCAN+rVV10": 5.8, "CCSD(T) on a cluster": 4.7, "HSE06-D3(BJ)": 5.9, "rev-vdW-DF2": 6.8, "RPBE": 6.4, "ωB97M-V on a cluster": 4.8}, "spread_in_decades": 2.1}]}]}, "notes": ["HSE06-D3(BJ)'s exact exchange is on VASP's coarser grid (PRECFOCK = Fast). "], "states": {"about": "All of these are r²SCAN+rVV10's, unless a key names another method. An atom's number is its place in the cell, and a bonded neighbour is any atom within about 1.3 times the sum of the covalent radii, which at a saddle can be a mere contact. Energies count from the surface before the step, with any arriving gas far away. An imaginary wavenumber is from DFT's curvature along a direction that the optimiser's model gave, so its size is roughly a lower limit. Stiff vibrations are the harmonic ones above 1300 cm⁻¹, of the atoms around the reacting bonds alone. A slab's gap and edges are those of the whole thin slab at its k-points, surface states and underside included, so they aren't the material's own. Those points omit Γ, so they can overstate even the slab's gap, and serve only to compare states. Where a molecule has no bound empty level, its LUMO is a state of its box. The dipole is the whole cell's, and is positive where its positive end is on top. Bader's charges are left out where their basins were doubtful, and on a slab with covalent bonds between like atoms, where their signs can mislead. Hirshfeld's are on another scale, and are usually several times smaller. ", "in_order": [{"state": "the surface before the step", "is": "a minimum", "energy_eV": 0.0, "lengths_Å": {"H85–H83": 5.45, "Sn84–H85": 1.71, "Si2–H83": 1.5}, "stiff_vibrations_per_cm": [1892, 1899, 1931, 2142, 2145], "bonded_neighbours_Å": {"Si2": "H83 1.50, Si14 2.34, Si5 2.34, Si4 2.35", "H83": "Si2 1.50", "Sn84": "H85 1.71, H86 1.72, H87 1.72, Si5 2.59", "H85": "Sn84 1.71"}, "hirshfeld_charges_e": {"Si2": 0.06, "H83": -0.07, "Sn84": 0.29, "H85": -0.08}, "gap_eV": {"r²SCAN+rVV10": 2.06, "HSE06-D3(BJ)": 2.49}, "band_edges_from_the_vacuum_eV": {"r²SCAN+rVV10": {"highest_filled": -5.36, "lowest_empty": -3.3}, "HSE06-D3(BJ)": {"highest_filled": -5.59, "lowest_empty": -3.1}}, "dipole_e_Å": -0.04}, {"state": "the path's start", "is": "a minimum", "energy_eV": 0.0, "lengths_Å": {"H85–H83": 3.38, "Sn84–H85": 1.71, "Si2–H83": 1.5}}, {"state": "the saddle", "is": "a saddle", "energy_eV": 1.94, "lengths_Å": {"H85–H83": 0.8, "Sn84–H85": 2.38, "Si2–H83": 2.3}, "angles_deg": {"Sn84–H85–H83": 117, "Si2–H83–H85": 150}, "stiff_vibrations_per_cm": [1872, 1894, 2114, 3312], "bonded_neighbours_Å": {"Si2": "Si4 2.36, Si5 2.36, Si14 2.38", "H83": "H85 0.80", "Sn84": "H87 1.71, H86 1.72, Si5 2.57", "H85": "H83 0.80"}, "hirshfeld_charges_e": {"Si2": -0.06, "H83": -0.02, "Sn84": 0.39, "H85": -0.03}, "gap_eV": {"r²SCAN+rVV10": 1.27, "HSE06-D3(BJ)": 1.6}, "dipole_e_Å": 0.16}, {"state": "the path's end", "is": "a minimum", "energy_eV": 1.87, "lengths_Å": {"H85–H83": 0.76, "Sn84–H85": 2.82, "Si2–H83": 2.92}, "stiff_vibrations_per_cm": [1873, 1890, 2111, 4165], "bonded_neighbours_Å": {"Si2": "Si4 2.37, Si5 2.38, Si14 2.39", "H83": "H85 0.76", "Sn84": "H87 1.72, H86 1.72, H79 2.08, Si5 2.60", "H85": "H83 0.76"}, "hirshfeld_charges_e": {"Si2": -0.1, "H83": -0.01, "Sn84": 0.4, "H85": 0.0}, "gap_eV": {"r²SCAN+rVV10": 1.0, "HSE06-D3(BJ)": 1.41}, "dipole_e_Å": 0.19, "other_bonds_since_the_reactants": "H79–Sn84 formed"}, {"state": "the surface after the step", "is": "a minimum", "stiff_vibrations_per_cm": [1870, 1886, 2113], "bonded_neighbours_Å": {"Si2": "Si4 2.37, Si5 2.39, Si14 2.40", "Sn84": "H87 1.72, H86 1.72, H79 2.03, Si5 2.60"}, "hirshfeld_charges_e": {"Si2": -0.11, "Sn84": 0.4}, "gap_eV": {"r²SCAN+rVV10": 0.85, "HSE06-D3(BJ)": 1.26}, "band_edges_from_the_vacuum_eV": {"r²SCAN+rVV10": {"highest_filled": -4.68, "lowest_empty": -3.83}, "HSE06-D3(BJ)": {"highest_filled": -4.87, "lowest_empty": -3.61}}, "dipole_e_Å": 0.15, "other_bonds_since_the_reactants": "H79–Sn84 formed"}, {"state": "the leaving gas", "is": "a molecule of H₂", "lengths_Å": {"H85–H83": 0.74}, "stiff_vibrations_per_cm": [4384], "bonded_neighbours_Å": {"H83": "H85 0.74", "H85": "H83 0.74"}, "hirshfeld_charges_e": {"H83": 0.0, "H85": 0.0}, "homo_lumo_gap_eV": {"r²SCAN+rVV10": 10.86, "HSE06-D3(BJ)": 11.46}}]}, "structures": {"about": "Positions in Å of the reacting groups and the atoms that hold them, with the vacuum along +z. The slab is periodic in its plane, so two bonded atoms may be printed a cell apart. The minima and saddles are r²SCAN+rVV10's.", "the path's start": "Si2 3.85 1.36 14.86; Si4 1.92 2.70 14.87; Si5 5.76 2.71 14.90; Si14 3.84 -0.01 12.96; H79 7.79 5.94 16.07; H83 3.85 0.49 16.08; Sn84 5.79 3.74 17.28; H85 4.43 3.12 18.13; H86 7.21 3.16 18.05; H87 5.78 5.44 17.43", "the saddle": "Si2 3.88 1.25 15.13; Si4 2.01 2.68 14.88; Si5 5.74 2.65 14.74; Si14 3.85 0.07 13.06; H79 7.54 5.80 16.01; H83 4.57 1.76 17.27; Sn84 6.21 4.04 16.86; H85 4.91 2.27 17.78; H86 7.58 3.66 17.83; H87 5.30 5.21 17.71", "the path's end": "Si2 3.86 1.20 15.22; Si4 2.03 2.66 14.88; Si5 5.72 2.64 14.78; Si14 3.86 0.11 13.09; H79 7.52 5.77 15.98; H83 4.81 2.02 17.86; Sn84 6.37 4.21 16.74; H85 5.06 2.39 18.46; H86 7.68 3.77 17.76; H87 5.41 5.31 17.65"}, "notes_on_the_results": {"doubts": ["On this path the group's Sn atom doesn't bond to the site that has lost its H. So the path's reaction energy, and any reverse barrier, are those of a form that lies well above the lowest product.", "This path's product lies 0.7 eV above the lowest that was found in r²SCAN+rVV10, so the rise to it is this path's alone, and the step's may be far lower."]}, "run_times": ["relaxations with the learned potential PET-MAD and D3(BJ) (87 atoms): 24 s on 8 vCPUs (Intel Xeon).", "search for the step's paths with the learned potential PET-MAD and D3(BJ) (87 atoms): 2,504 s on 16 vCPUs (AMD EPYC).", "search for the lowest product with the learned potential PET-MAD and D3(BJ) (87 atoms): 258 s on 16 vCPUs (AMD EPYC).", "single points of a molecule or a capped cluster in HSE06-D3(BJ), ωB97M-V, r²SCAN+rVV10, in a triple-zeta basis, in PySCF, 5 runs (2 to 22 atoms): 5 to 299 s each on 8 vCPUs (Intel Xeon).", "CCSD(T) of a molecule or a capped cluster in a triple-zeta basis, with MP2 in a quadruple-zeta one, in PySCF, 4 runs (20 to 22 atoms): 472 to 533 s each on 16 vCPUs (AMD EPYC, Intel Xeon).", "CCSD(T) of a molecule or a capped cluster in a triple-zeta basis, with MP2 in a quadruple-zeta one, in PySCF (2 atoms): 5 s on 8 vCPUs (Intel Xeon)."]}